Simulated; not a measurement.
{"formula": "BaNb2O4", "space_group": "Pbcm", "property": "point defect", "of": {"defect": "C on O's site", "site": ["O", "4d", 0.4815, 0.6519, 0.25]}, "method": {"name": "r²SCAN supercell at one k-point, searched from several starting structures in PBEsol, corrected for its size, and set against HSE06's band edges", "program": "VASP 6.6.1, with our DFT code for the band edges and the permittivity, and pydefect 0.10.1 for the correction", "known_error": "Twenty-four acceptors' levels were 0.26 eV from measured ones on average, and mostly too deep; formation energies were 0.5 eV off for Schottky and Frenkel pairs, nearly all in halides, and a like calculation of neutral oxygen vacancies was 0.8 eV off."}, "notes": ["O₂ is taken as no richer than at 1000 K and 1 bar, and all else is at 0 K.", "Only the nearest neighbours are listed, so longer bonds may be left out."], "caution": "Some of these results are doubtful; see the notes after them.", "values": {"host_band_gap_eV": 1.46, "stable_charges": [-1, -2], "further_charges_may_be_stable": true, "transition_levels": [{"charges": "-1/-2", "above_valence_band_eV": null, "below_conduction_band_eV": null}], "formation_energy_with_fermi_level_at_valence_band_top_eV": {"-1": null, "-2": 3.89}, "formation_energy_with_fermi_level_in_mid_gap_eV": 2.43, "growth_for_these_energies": {"favours_the_defect": "most", "chemical_potentials_from_elements_at_0_K_eV": {"C": -0.91, "O": -4.12}, "in_equilibrium_with": ["the phases into which the crystal would decompose, in its place", "solid Ba₂Nb₅O₉ from the Materials Project", "solid BaNbO₃ from the Materials Project", "solid Nb₆C₅ from the Materials Project", "solid Ba₁₃Nb₁₄O₄₂ from the Materials Project"]}}, "structure": {"cell": {"a": 5.12, "b": 13.248, "c": 5.907}, "sites": [["Ba", "4d", 0.2085, 0.0038, 0.25], ["Nb", "4c", 0.3481, 0.25, 0], ["Nb", "4d", 0.1533, 0.748, 0.25], ["O", "4d", 0.4815, 0.6519, 0.25], ["O", "4d", 0.4882, 0.8451, 0.25], ["O", "8e", 0.0127, 0.1513, 0.5045]], "relaxed_in": "r²SCAN", "starting_structure": "a guess, made by putting other elements into another crystal's structure, and relaxing or resizing it with learned potentials"}, "ground_state": {"method": "r²SCAN", "program": "our DFT code", "energy_above_hull_meV_per_atom": 44, "magnetic_order": "none"}, "notes_on_the_results": {"notes": ["Charges from 0 to −2 were calculated, in a supercell of 112 atoms whose images lie 11.8 Å apart. There, at one mean-value k-point, away from Γ, VASP relaxed ten defect structures with PBEsol, and then, with r²SCAN, the best at each charge that the defect held. A relaxation stops, often at its first step in the second functional, once it is predicted to gain under 4 meV more in the first or 8 meV in the second, and that gain is counted. One that runs out of steps may have up to 50 meV left. The size correction (after Kumagai and Oba) uses a static permittivity of 10.6 to 15.6 by axis. Of three sites it is on the one that is lowest at a charge of −2, by 0.05 and 0.29 eV in PBEsol. Its other charges were started only there, and on another site its levels may differ.", "Aligned by the mean electrostatic potential, HSE06's valence-band top lies 0.26 eV below r²SCAN's, and its conduction-band bottom 0.31 eV above r²SCAN's, whose gap is 0.89 eV with the supercell's settings. Unless it is said below, a deep level stays put while those edges move, so its depth changes by that edge's shift.", "The level (−1/−2) isn't settled: at a charge of −1, the search for a trapped hole found only one that is spread over many atoms, whose depth this method can't give. At a charge of 0 the hole has a wide orbital made of the band's own states, so that hole's energy is counted from the valence-band top, and moves with it from r²SCAN to HSE06.", "At a charge of −2, it has 3 Nb at 2.10 to 2.19 Å, 1 Ba at 2.56 Å and 1 O at 2.68 Å, where O had 3 Nb at 2.11 to 2.15 Å, 1 Ba at 2.52 Å and 1 O at 2.56 Å. At a charge of 0, it has 3 Nb at 2.08 to 2.14 Å, 1 O at 2.60 Å and 1 Ba at 2.62 Å, where O had 3 Nb at 2.11 to 2.15 Å, 1 Ba at 2.52 Å and 1 O at 2.56 Å.", "These energies put the crystal 44 meV per atom above its competing phases of other formulas, so it is taken as level with them, which narrows the chemical potentials' range or fixes them.", "No run was made at a positive charge, since the search stops where PBEsol shows no level of the defect's own for more holes, so such a state isn't ruled out.", "These further numbers aren't settled. A state at a charge of −1 isn't counted, since a carrier might trap itself more deeply. If it is counted, then by r²SCAN's own states, at 0, −1 and −2, (−1/−2) lies 0.24 eV above the valence-band top. A carrier in a wide orbital is counted from its band edge there, and moves with it from r²SCAN to HSE06. The energy of so spread a hole depends on the cell. At its one k-point, the perfect crystal's highest filled level lies 0.39 eV below the valence-band top.", "Whether a charge more positive than −1 is stable isn't known, since that turns on an energy that this method can't give.", "These numbers aren't settled, and are only for information. With the Fermi level at the valence-band top, the formation energy came out at 3.71 eV at a charge of 0 and 3.73 eV or less at −1. A bound isn't a run's energy, but that of the next charge with a weakly bound carrier added.", "The remaining notes are on the crystal's structure and ground state.", "At its size, the gap in r²SCAN is typically 20 to 40% too narrow, by our tests, and can be under half the real one."]}, "run_times": {"this_property": ["Our DFT code, r²SCAN single point (28 atoms, 24 k-points): 14 s on 4 vCPUs (Intel Xeon).", "Our DFT code, HSE06 single point with band energies (28 atoms, 36 k-points, bands at 1 k-point): 2.5 min on 32 vCPUs (Intel Xeon).", "Our DFT code, HSE06 single point (28 atoms, 36 k-points): 2.1 min on 32 vCPUs (Intel Xeon).", "Our DFT code, r²SCAN single point with band energies (28 atoms, 64 k-points, bands at 4 k-points): 37 s on 4 vCPUs (Intel Xeon).", "Our DFT code, r²SCAN DFPT Γ-point phonons, permittivity and Born charges with their ground state (28 atoms, 60 k-points, further k-points of its own for the field's response): 2.8 min on 16 vCPUs (AMD EPYC).", "pydefect, finite-size charge corrections, 10 runs: 2 to 5 s each on 4 vCPUs, summing to 26 s.", "Its runs, timed or not, include those on the perfect crystal, and any on an element, but not those behind its hull of competing phases."]}}